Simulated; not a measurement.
{"material": "amorphous SiO₂/largely crystalline HfO₂ with an oxide layer of 75% Ta and 25% Pm", "family": "dipole layers between amorphous silica and largely crystalline hafnia", "design": {"dopant": "Pm", "codopant": "Ta", "share": 75}, "added_cations_1e14_per_cm2": {"Pm": 1.81, "Ta": 5.44}, "method": "Learned potentials made this structure. NEP89 quenched the two films, and PET-MAD relaxed them, and then, with every mass set to 25 u, melted the middle of the stack at 5000 K, held it at 3200 K for 4.5 ps, cooled it to 1400 K in 9 ps and then to 100 K, and relaxed it. r²SCAN in our DFT code at 500 eV (PAW, Γ point, dipole correction) then relaxed it for up to 12 steps, towards 0.12 eV/Å. Atoms tagged 0 stayed where the potentials put them, and those tagged 2 moved as one body. The undoped stacks' and crystalline oxides' values were calculated beforehand in our DFT code, with the same PAW files. A threshold shift is the vacuum step of a blank, which is the same stack with a layer of HfO₂, less this stack's. The learned potential is poor for open 4f shells, so it melted La in place of Pm, and only the DFT relaxation tells the two apart. There Pm is trivalent, with its 4f electrons held in the core, so their levels are left out of the gap.", "check_against_measurements": "This method missed its check: for six elements, differences between mean shifts were 0.32 V off, where 0.25 was allowed and predicting no change gives 0.44. That supports a large change's direction, and not its size. The other quantities are unchecked. No measured shift was compared for Pm.", "limits": "There is no silicon channel, gate metal or fixed charge, and the layer was put at the interface by hand. The potentials have no explicit long-range electrostatics. PET-MAD's energies favour large dipoles more than r²SCAN's do, so it probably exaggerates differences between layers. The slab's free faces can set its gap. The melt's height is fixed by an assumed volume for each oxide, which the added thickness mostly repeats.", "note": "This is one small glass. Its step scatters from glass to glass by 0.6 to 1.2 V, depending on the layer, so only the mean of many is a prediction. A state's shares are as our DFT code divides it among the atoms, and another division would give other shares.", "caution": "Some of these results are doubtful; see the notes after them.", "zero_of_the_shifts": "The blank only adds HfO₂ to HfO₂, which should shift nothing, yet its vacuum step lies 0.26 ± 0.05 V from that of the stack with no layer, for an unknown cause. So the zero of these shifts is unsure by about that much, and those from the blank were mostly more negative than the measured ones. This layer's mean shift is negative from the blank and positive from the stack with no layer, so the calculation doesn't show which way it moves a threshold.", "threshold_shift_of_all_cells_V": {"mean": -0.23, "standard_error": 0.068, "cells": 128, "mean_from_the_stack_with_no_layer": 0.035}, "r2SCAN": {"vacuum_step_hafnia_less_silica_eV": -0.126, "slab_gap_eV": 3.504, "highest_filled_state_shares": {"O": 0.96, "Si": 0.0, "Hf": 0.04, "Pm": 0.0, "Ta": 0.0}, "lowest_empty_state_shares": {"O": 0.34, "Si": 0.01, "Hf": 0.01, "Pm": 0.01, "Ta": 0.63}, "threshold_shift_V": -1.239, "largest_force_left_eV_per_angstrom": 0.092, "dopants": {"Pm": {"effective_coordination_number": 6.18, "oxygen_bond_angstrom": 2.403, "share_of_its_oxygens_on_Si": 0.21, "share_of_its_oxygens_on_Hf": 0.71}, "Ta": {"effective_coordination_number": 4.84, "oxygen_bond_angstrom": 1.931, "share_of_its_oxygens_on_Si": 0.33, "share_of_its_oxygens_on_Hf": 0.52}}, "Si_O_Si_bridges": 43, "oxygens_on_one_Si": 10, "O_O_bonds": 0}, "structure_from_the_learned_potentials": {"cell_angstrom": [10.5, 10.5, 30.0], "elements": "O O O O O Si Si O Si Si Si Si O O O O O O Si O O O Si O Si Si O Si Si O O O O O O Si O O O O Si O O O O Si Si Si O O O Si Si Si O O O O O O O Si O O O Si O O Si Si O O Hf O O O Hf Hf O O O O Hf O O Hf O O Hf O Hf O O O Hf O O O O O Hf Hf O O O O O O O Hf O O O O O O O Hf Hf Hf Hf O O O O O Hf O O Hf Hf O O Hf Hf O O Hf Hf O Hf Hf O O O O Pm Ta O O O O O O O O O O Ta Pm Ta O O O Ta O O Ta O Ta", "tags": "00011101110100101100001110110011101000110001010010101100001001111000111112211211212111211122221112222112222221121112112221112222221211211211122111111111111111111111111111", "positions_angstrom": [[0.65, 7.372, 8.79], [7.923, 1.244, 9.019], [8.606, 9.774, 6.006], [0.558, 4.854, 17.958], [3.127, 0.539, 10.945], [7.478, 6.93, 10.204], [7.054, 9.508, 6.448], [6.142, 7.674, 10.8], [8.031, 2.863, 9.409], [5.23, 8.101, 12.059], [3.577, 5.791, 7.381], [1.332, 3.525, 17.552], [9.646, 9.429, 8.313], [1.666, 3.479, 5.454], [8.804, 7.826, 10.265], [0.365, 2.667, 7.552], [10.113, 5.659, 11.765], [4.423, 4.288, 10.641], [6.63, 6.561, 7.184], [2.725, 1.775, 7.075], [2.504, 6.864, 6.782], [7.392, 6.573, 8.628], [0.389, 10.027, 12.041], [0.752, 1.064, 11.533], [5.571, 3.441, 11.356], [6.426, 0.661, 8.756], [5.588, 0.424, 10.063], [8.846, 4.644, 11.687], [10.016, 9.482, 6.745], [9.395, 3.806, 5.681], [9.069, 3.456, 10.537], [7.63, 5.587, 11.121], [3.663, 7.656, 11.948], [0.58, 0.2, 6.562], [4.942, 2.009, 12.017], [1.262, 1.297, 7.565], [8.175, 3.65, 7.994], [7.003, 2.709, 5.755], [6.609, 3.102, 10.197], [4.493, 0.825, 14.345], [0.353, 3.848, 6.405], [1.536, 0.612, 8.994], [5.041, 6.431, 7.472], [2.251, 2.928, 10.032], [3.737, 4.37, 6.635], [2.557, 8.022, 13.126], [5.783, 1.675, 6.064], [3.136, 2.977, 6.07], [8.564, 4.098, 13.212], [4.432, 2.27, 5.337], [0.685, 2.936, 16.175], [7.929, 3.869, 6.407], [2.894, 4.448, 10.111], [1.865, 1.375, 10.389], [6.676, 9.743, 8.021], [6.801, 7.912, 6.279], [5.627, 1.62, 7.698], [6.175, 0.134, 5.622], [3.413, 8.413, 14.472], [0.434, 5.36, 7.022], [0.163, 8.031, 6.329], [10.108, 8.421, 9.498], [0.366, 9.172, 10.675], [4.966, 4.936, 14.809], [2.912, 3.9, 17.284], [0.928, 6.899, 7.235], [2.892, 5.455, 8.812], [7.207, 5.324, 6.297], [4.649, 0.544, 11.323], [1.037, 5.304, 12.442], [2.098, 5.201, 11.256], [1.694, 6.594, 13.309], [1.57, 8.38, 20.609], [1.556, 0.201, 22.65], [10.3, 8.306, 24.66], [8.058, 5.045, 19.672], [8.619, 3.261, 20.553], [3.303, 1.618, 23.134], [9.563, 10.02, 12.931], [3.095, 3.206, 14.398], [6.804, 0.248, 24.605], [5.048, 9.772, 12.218], [10.301, 6.866, 23.137], [10.248, 1.973, 20.978], [0.809, 3.906, 13.241], [6.894, 3.118, 17.441], [5.051, 7.981, 22.847], [10.394, 4.417, 20.547], [10.054, 5.996, 19.295], [3.043, 8.982, 19.277], [5.052, 9.454, 24.235], [8.563, 5.452, 22.651], [3.302, 0.248, 24.607], [8.549, 7.978, 22.849], [2.169, 8.302, 17.527], [0.057, 9.696, 20.366], [6.075, 8.181, 18.431], [6.798, 8.307, 24.663], [5.052, 2.732, 22.843], [6.804, 5.497, 24.606], [5.052, 4.203, 24.234], [1.499, 3.132, 20.672], [6.072, 2.744, 15.565], [10.305, 5.497, 24.61], [3.302, 5.499, 24.608], [3.303, 8.308, 24.661], [8.563, 0.201, 22.651], [1.554, 5.451, 22.651], [10.304, 0.246, 24.608], [6.979, 4.854, 14.768], [8.663, 7.59, 19.224], [8.552, 2.729, 22.848], [5.232, 3.562, 18.869], [10.316, 7.194, 21.076], [8.448, 2.597, 18.66], [1.552, 7.979, 22.85], [10.47, 5.293, 15.046], [4.971, 8.228, 20.266], [3.301, 6.868, 23.136], [6.8, 6.868, 23.137], [1.552, 9.453, 24.236], [6.809, 7.862, 21.072], [5.908, 1.42, 18.074], [3.307, 7.362, 21.116], [5.057, 0.205, 22.65], [10.304, 3.056, 24.658], [8.553, 9.452, 24.236], [6.8, 3.058, 24.659], [1.555, 2.729, 22.846], [1.555, 4.202, 24.235], [8.699, 8.802, 20.765], [3.304, 3.057, 24.66], [1.278, 2.426, 18.759], [5.146, 1.692, 20.05], [6.801, 1.619, 23.135], [2.685, 4.672, 19.969], [8.086, 10.173, 19.419], [8.556, 4.203, 24.235], [7.081, 6.422, 18.543], [5.356, 10.225, 19.843], [6.667, 10.074, 17.992], [10.304, 1.616, 23.134], [5.053, 5.454, 22.649], [3.293, 1.995, 20.901], [6.843, 2.165, 20.982], [1.109, 7.248, 16.149], [2.795, 5.45, 15.397], [3.948, 5.026, 18.707], [8.969, 6.301, 17.357], [5.986, 3.918, 12.848], [1.073, 7.369, 18.92], [6.986, 10.218, 14.164], [5.814, 7.889, 13.533], [9.573, 1.549, 14.558], [8.198, 0.124, 16.639], [9.5, 8.706, 15.277], [1.606, 9.285, 12.849], [6.546, 5.111, 17.05], [4.786, 2.75, 14.162], [10.126, 0.574, 18.448], [9.714, 6.853, 15.766], [1.138, 9.901, 17.308], [8.398, 3.692, 15.801], [5.436, 9.48, 16.317], [9.996, 3.404, 14.711], [5.242, 6.16, 19.558], [3.494, 6.463, 17.484], [5.163, 9.541, 14.543], [8.039, 6.475, 14.815], [8.739, 10.327, 14.73]]}, "structure_after_r2SCAN": {"cell_angstrom": [10.5, 10.5, 30.0], "elements": "O O O O O Si Si O Si Si Si Si O O O O O O Si O O O Si O Si Si O Si Si O O O O O O Si O O O O Si O O O O Si Si Si O O O Si Si Si O O O O O O O Si O O O Si O O Si Si O O Hf O O O Hf Hf O O O O Hf O O Hf O O Hf O Hf O O O Hf O O O O O Hf Hf O O O O O O O Hf O O O O O O O Hf Hf Hf Hf O O O O O Hf O O Hf Hf O O Hf Hf O O Hf Hf O Hf Hf O O O O Pm Ta O O O O O O O O O O Ta Pm Ta O O O Ta O O Ta O Ta", "tags": "00011101110100101100001110110011101000110001010010101100001001111000111112211211212111211122221112222112222221121112112221112222221211211211122111111111111111111111111111", "positions_angstrom": [[0.65, 7.372, 8.79], [7.923, 1.244, 9.019], [8.606, 9.774, 6.006], [1.016, 4.941, 17.674], [3.175, 0.595, 10.937], [7.518, 6.95, 10.206], [7.054, 9.508, 6.448], [6.211, 7.702, 10.848], [8.074, 2.86, 9.402], [5.337, 8.184, 12.12], [3.577, 5.791, 7.381], [1.734, 3.562, 17.316], [9.646, 9.429, 8.313], [1.666, 3.479, 5.454], [8.826, 7.868, 10.259], [0.365, 2.667, 7.552], [10.211, 5.716, 11.704], [4.475, 4.285, 10.546], [6.63, 6.561, 7.184], [2.725, 1.775, 7.075], [2.504, 6.864, 6.782], [7.392, 6.573, 8.628], [0.464, 10.031, 11.999], [0.783, 1.076, 11.505], [5.628, 3.485, 11.299], [6.426, 0.661, 8.756], [5.596, 0.424, 10.059], [8.96, 4.668, 11.64], [10.016, 9.482, 6.745], [9.395, 3.806, 5.681], [9.139, 3.46, 10.495], [7.724, 5.595, 11.08], [3.773, 7.739, 12.011], [0.58, 0.2, 6.562], [5.012, 2.077, 11.99], [1.262, 1.297, 7.565], [8.175, 3.65, 7.994], [7.003, 2.709, 5.755], [6.652, 3.118, 10.147], [4.662, 1.0, 14.355], [0.353, 3.848, 6.405], [1.536, 0.612, 8.994], [5.041, 6.431, 7.472], [2.251, 2.959, 10.018], [3.737, 4.37, 6.635], [2.655, 8.113, 13.166], [5.783, 1.675, 6.064], [3.136, 2.977, 6.07], [8.704, 4.107, 13.15], [4.432, 2.27, 5.337], [0.975, 2.918, 16.015], [7.929, 3.869, 6.407], [2.931, 4.459, 10.102], [1.896, 1.4, 10.377], [6.676, 9.743, 8.021], [6.801, 7.912, 6.279], [5.627, 1.62, 7.698], [6.175, 0.134, 5.622], [3.498, 8.543, 14.522], [0.434, 5.36, 7.022], [0.163, 8.031, 6.329], [10.136, 8.434, 9.501], [0.465, 9.156, 10.647], [5.173, 5.03, 14.755], [3.306, 3.943, 17.006], [0.928, 6.899, 7.235], [2.892, 5.455, 8.812], [7.207, 5.324, 6.297], [4.692, 0.608, 11.338], [1.136, 5.37, 12.4], [2.22, 5.292, 11.237], [1.799, 6.668, 13.274], [2.029, 8.52, 20.297], [2.027, 0.377, 22.394], [10.772, 8.482, 24.404], [8.495, 5.155, 19.488], [9.089, 3.41, 20.356], [3.775, 1.794, 22.878], [9.613, 9.983, 12.834], [3.245, 3.438, 14.216], [7.276, 0.424, 24.349], [5.126, 9.862, 12.25], [10.773, 7.042, 22.881], [10.715, 2.11, 20.73], [0.917, 3.889, 13.037], [7.317, 3.216, 17.303], [5.523, 8.157, 22.59], [10.866, 4.561, 20.286], [10.548, 6.128, 19.019], [3.5, 9.081, 18.948], [5.524, 9.63, 23.979], [9.035, 5.628, 22.395], [3.774, 0.424, 24.35], [9.021, 8.154, 22.593], [2.569, 8.512, 17.186], [0.5, 9.831, 20.098], [6.539, 8.299, 18.2], [7.27, 8.483, 24.407], [5.524, 2.908, 22.587], [7.275, 5.673, 24.35], [5.524, 4.38, 23.978], [1.962, 3.278, 20.429], [6.354, 2.918, 15.45], [10.777, 5.673, 24.354], [3.774, 5.675, 24.352], [3.775, 8.484, 24.405], [9.035, 0.377, 22.395], [2.026, 5.627, 22.395], [10.776, 0.422, 24.352], [7.201, 4.954, 14.731], [9.156, 7.728, 18.948], [9.024, 2.905, 22.592], [5.659, 3.681, 18.695], [10.792, 7.333, 20.811], [8.923, 2.699, 18.472], [2.023, 8.155, 22.594], [10.815, 5.294, 14.917], [5.4, 8.337, 20.026], [3.772, 7.044, 22.88], [7.272, 7.044, 22.881], [2.024, 9.63, 23.98], [7.284, 7.861, 20.755], [6.317, 1.553, 17.921], [3.745, 7.522, 20.862], [5.529, 0.381, 22.394], [10.776, 3.233, 24.402], [9.024, 9.628, 23.98], [7.272, 3.234, 24.403], [2.027, 2.905, 22.59], [2.026, 4.379, 23.979], [9.175, 8.904, 20.516], [3.776, 3.233, 24.404], [1.684, 2.501, 18.547], [5.592, 1.834, 19.878], [7.273, 1.795, 22.879], [3.118, 4.804, 19.66], [8.509, 10.306, 19.244], [9.027, 4.379, 23.979], [7.522, 6.548, 18.425], [5.789, 10.338, 19.661], [7.053, 10.204, 17.868], [10.775, 1.792, 22.878], [5.525, 5.63, 22.393], [3.734, 2.141, 20.672], [7.314, 2.305, 20.749], [1.407, 7.352, 15.934], [2.995, 5.579, 15.294], [4.383, 5.134, 18.394], [9.339, 6.322, 17.159], [6.087, 4.024, 12.74], [1.534, 7.496, 18.632], [7.138, 10.302, 14.211], [5.93, 8.007, 13.59], [9.817, 1.574, 14.377], [8.553, 0.327, 16.549], [9.699, 8.786, 15.241], [1.692, 9.354, 12.842], [6.898, 5.235, 16.909], [4.949, 2.954, 14.121], [10.487, 0.752, 18.336], [10.03, 6.899, 15.57], [1.427, 10.023, 17.126], [8.699, 3.758, 15.701], [5.501, 9.681, 16.344], [10.254, 3.414, 14.589], [5.599, 6.301, 19.296], [3.852, 6.55, 17.181], [5.301, 9.722, 14.567], [8.374, 6.506, 14.611], [8.939, 10.39, 14.66]]}, "notes_on_the_results": {"known_limit": "Where our DFT code holds a lanthanide's 4f shell in the core, it uses pslibrary's PAW files with an added f projector. That projector was set by agreement with VASP, so a repeat in VASP isn't wholly independent. "}, "run_times": ["melt and quench of 2 cells with the learned potential PET-MAD, 64 runs (170 atoms): 2,063 to 6,745 s each on 4 vCPUs (AMD EPYC, Intel Xeon).", "r²SCAN relaxation in our DFT code, 128 runs (170 atoms): 132 to 729 s each on 16 vCPUs (AMD EPYC, Intel Xeon).", "HSE06 single point in our DFT code, 4 runs (170 atoms): 686 to 1,830 s each on 16 vCPUs (AMD EPYC, Intel Xeon)."]}